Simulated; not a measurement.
{"title": "Oxidant's insertion, on α-cristobalite SiO₂(101) with 4.9 single silanols per nm²: first Sn(NMe₂)₄ binds at O–H and loses NMe₂ as HNMe₂; and in this step O₃ enters a C–H bond of the grafted group's NMe₂", "sort": "oxidant's insertion", "process": "Steps of this sort occur in a co-reactant's half-cycle of atomic layer deposition. These molecules and this surface are one of many combinations that were calculated for comparison, and need not be a working process.", "equation": "O–Sn(NMe₂)₃* + O₃ → O–Sn(NMe₂)₂(NMeCH₂–OOOH)*", "notation": "A star marks what is bound to the surface. The atoms before a grafted atom count the surface's hydrogens that its ligands have taken, and it may be bonded to more. NMe₂ is dimethylamido.", "surface": "α-cristobalite SiO₂(101) with 4.9 single silanols per nm², carrying the product of O–H* + Sn(NMe₂)₄ → O–Sn(NMe₂)₃* + HNMe₂. Its Sn atom is bonded to one O of the face's own", "molecules": ["Sn(NMe₂)₄, tetrakis(dimethylamido)tin (TDMASn)", "O₃, ozone"], "series": [{"series": "on several surfaces: first Sn(NMe₂)₄ binds at X–H and loses NMe₂ as HNMe₂; and in this step O₃ enters a C–H bond of the grafted group's NMe₂", "what_changes": "the surface", "here": "α-cristobalite SiO₂(101) with 4.9 single silanols per nm²"}, {"series": "on α-cristobalite SiO₂(101) with 4.9 single silanols per nm²: first M(NMe₂)₄ binds at O–H and loses NMe₂ as HNMe₂; and in this step O₃ enters a C–H bond of the grafted group's NMe₂", "what_changes": "the central atom M", "here": "Sn"}], "method": {"slab": "The slab was cut from the bulk crystal, with two sheets of tetrahedra. Its lowest layers are held at the bulk's places, and their cut bonds are capped with H. Its top was annealed with the learned potential PET-MAD-S 1.6, and r²SCAN+rVV10 then chose among several forms. The cell has r²SCAN+rVV10's own lattice constants. For this record DFT relaxed all but the 40 held atoms of the slab's 139 (SnSi₃₂C₆H₃₃N₃O₆₄), in a periodic cell of 12.86 by 12.86 Å at 99° (1.63 nm²) that is 27.5 Å high.", "dft": "Plane-wave PAW DFT in our DFT code, with a cutoff of 540 eV (around which the plane waves fade out), the Γ point alone, Gaussian smearing of 0.01 eV and a dipole correction. Each gas is one molecule in a box, at the same cutoff. Structures were converged on r²SCAN+rVV10's own forces, to 0.03 eV/Å unless a doubt says otherwise, by our optimiser, in which a learned potential only chooses the next point. Each energy is then a single point with a search for lower electronic states, magnetic ones included. The values in HSE06-D3(BJ), rev-vdW-DF2 and RPBE are such single points on r²SCAN+rVV10's structures, and not those methods' own minima or saddles. RPBE has no dispersion term, so can put a state that dispersion binds, as it does a large adsorbed molecule, far too high.", "search": "Paths were searched with the potential PET-MAD (PET-MAD-S 1.6, learned from r²SCAN without spin), with D3(BJ) added. From 6 choices of reacting atoms it relaxed 288 poses with the bonds half made, tried to climb from 53 of them to saddles, and drove the bonds from 52 other starts, and found 13 paths, repeats included. A second learned potential made 179 further searches for saddles and relaxed 200 poses of the adsorbed gas. The path that is given began as the second potential's proposal. 7 of the lowest paths were then tried in DFT. The record gives one that runs downhill from the gas if there is one, and otherwise the lowest, preferring those without side reactions. Each saddle has a negative curvature in DFT, and was followed down on both sides. A lower path, or another reaction altogether, may exist. Any barrier between the gas and the path's start wasn't searched for in DFT.", "clusters": "A value “on a cluster” is the slab's in HSE06-D3(BJ), plus the named method's less HSE06-D3(BJ)'s on CH9N3O4Sn, which is cut from each structure around the reacting atoms, with H on its 6 cut bonds. A gas is its own cluster. Those runs are our DFT code's, all-electron and scalar-relativistic, with the functionals in x2c-TZVPPall with added diffuse functions, and with no counterpoise correction. CCSD(T) is on restricted Hartree–Fock orbitals, with a frozen core and frozen natural orbitals, in x2c-TZVPPall, and MP2 adds the step to x2c-QZVPPall with diffuse functions, without extrapolating. Whatever the cluster leaves out, such as most of a molecule's binding by dispersion, stays the hybrid's.", "zero_point_terms": "They are harmonic, from the vibrations of 8 atoms at and around the reacting bonds, with all the others held. Each is for r²SCAN+rVV10's own states, and needn't suit a method whose value is between others."}, "known_errors": ["This sort of step hasn't been checked against measurements. Where 17 of our saddles' energies from the gas were set against experiments, mostly for small molecules on silicon and metals, r²SCAN+rVV10 was off by 0.38 eV on average (70% of their mean size), and too low in 16. On the same structures the error was 0.30 eV (55%) in rev-vdW-DF2, 0.28 eV (51%) in RPBE.", "In 97 random steps of this kind, searched with one potential, a second search with twice the tries found a path more than 0.1 eV lower, or one with no barrier, in 16, where barriers averaged 0.9 eV. Three slower ones hadn't ended, and neither search can find a mechanism that wasn't among its routes.", "On our structures, mostly of non-metals, VASP's single points repeated 133 of r²SCAN+rVV10's barriers to 0.008 eV on average (1% of their mean size), and 159 reaction energies to 0.012 eV (1%). A finer k-mesh moved such values by under 0.01 eV on average (under 1%), and by 0.17 eV at most.", "Energies are electronic ones, extrapolated to no smearing, with no zero-point, thermal or entropy terms and no spin–orbit coupling. They hold for this slab and coverage, and the slab's size wasn't varied for this case."], "doubts": ["Ozone is partly a diradical, which one determinant describes poorly, so its barriers are less sure than the others'.", "Some of these results are doubtful; see the notes after them."], "reacting_bonds": {"site_and_mechanism": "at a CH₃ bonded to one N", "bonds_to_form": ["C133–O140", "H138–O142"], "bonds_to_break": ["C133–H138"]}, "outcome": "One saddle was found on the path.", "values": [{"quantity": "barrier", "definition": "The energy of the saddle less that of the adsorbed complex. The path itself starts 0.63 eV above the latter, and no barrier between those two was calculated.", "eV": {"r²SCAN+rVV10": 0.75, "CCSD(T) on a cluster": null, "HSE06-D3(BJ)": 0.54, "rev-vdW-DF2": 0.4, "RPBE": 0.06, "ωB97M-V on a cluster": null}, "agreement": "The slab's 3 methods with dispersion span 0.35 eV, or 47% of r²SCAN+rVV10's value.", "zero_point_term_to_add_eV": {"r²SCAN+rVV10": -0.14}}, {"quantity": "saddle's energy from the gas", "definition": "The energy of the saddle less that of the reactants apart. It's negative where the saddle lies below the gas's level.", "eV": null}, {"quantity": "reverse barrier", "definition": "The energy of the saddle less that of intermediate 2.", "eV": null}, {"quantity": "largest rise", "definition": "Each method's own largest rise from one state to a later one, between the reactants and the products, among the states that it calculated. In r²SCAN+rVV10 it's from the adsorbed complex to the saddle.", "eV": {"r²SCAN+rVV10": 0.75, "CCSD(T) on a cluster": null, "HSE06-D3(BJ)": 0.54, "rev-vdW-DF2": 0.4, "RPBE": 0.26, "ωB97M-V on a cluster": null}, "agreement": "The slab's 3 methods with dispersion span 0.35 eV, or 47% of r²SCAN+rVV10's value.", "zero_point_term_to_add_eV": {"r²SCAN+rVV10": -0.14}}, {"quantity": "adsorption energy, with the surface already a radical", "definition": "The energy of the adsorbed complex less that of the reactants apart. In that state the surface already has unpaired spins, so the gas isn't merely adsorbed. Only places near the reacting sites were searched.", "eV": {"r²SCAN+rVV10": -1.39, "CCSD(T) on a cluster": null, "HSE06-D3(BJ)": -0.85, "rev-vdW-DF2": -0.91, "RPBE": -0.07, "ωB97M-V on a cluster": null}, "agreement": "The slab's 3 methods with dispersion agree on the sign, and span 0.54 eV, or 39% of r²SCAN+rVV10's value. RPBE, without dispersion, has the same sign as r²SCAN+rVV10.", "zero_point_term_to_add_eV": {"r²SCAN+rVV10": 0.05}}, {"quantity": "reaction energy", "definition": "The energy of the path's end less that of the reactants apart. It's negative where the step releases energy. The product is the minimum in which this path ends, and may not be the lowest.", "eV": {"r²SCAN+rVV10": -2.5, "CCSD(T) on a cluster": null, "HSE06-D3(BJ)": -2.43, "rev-vdW-DF2": -2.18, "RPBE": -1.32, "ωB97M-V on a cluster": null}, "agreement": "The slab's 3 methods with dispersion agree on the sign, and span 0.32 eV, or 13% of r²SCAN+rVV10's value. RPBE, without dispersion, has the same sign as r²SCAN+rVV10.", "zero_point_term_to_add_eV": {"r²SCAN+rVV10": 0.14}}, {"quantity": "reaction energy to the lowest product found", "definition": "The same equation's energy, to the lowest product of a separate search over sites and conformers, which a learned potential proposed and DFT relaxed. No path to that product was calculated. This case's series take this value. Its route or site, before it relaxed: at a CH₃ bonded to one N. In it C133 is bonded to H137, H139, N132 and O140; H138 is bonded to O142; O140 is bonded to O141 and C133; O142 is bonded to H138 and O141.", "eV": {"r²SCAN+rVV10": -2.76, "HSE06-D3(BJ)": -2.7, "rev-vdW-DF2": -2.42, "RPBE": -1.59}, "agreement": "The slab's 3 methods with dispersion agree on the sign, and span 0.34 eV, or 12% of r²SCAN+rVV10's value. RPBE, without dispersion, has the same sign as r²SCAN+rVV10."}], "rate_constants": {"about": "log₁₀ of rates in s⁻¹ over one saddle at one site, by harmonic transition-state theory. Each takes its method's energies, and r²SCAN+rVV10's quantum vibrations of the atoms that the zero-point terms cover, with those under 50 cm⁻¹ raised to that. The spread is that of the methods with dispersion. It isn't the whole error, since tunnelling, other paths, anharmonic motion and the other atoms' entropy are left out. None is given where a barrier is too low for the theory, or from a molecule that the method binds by under 3kT. They haven't been checked against measurements, and aren't rates of growth or etching.", "tables": [{"of": "From the adsorbed complex over the saddle. The molecule can desorb instead, so this doesn't rank gases by how readily they react.", "rates": [{"celsius": 100, "log10_per_second": {"r²SCAN+rVV10": 4.6, "HSE06-D3(BJ)": 7.5, "rev-vdW-DF2": 9.4, "RPBE": null}, "spread_in_decades": 4.8}, {"celsius": 200, "log10_per_second": {"r²SCAN+rVV10": 6.4, "HSE06-D3(BJ)": 8.7, "rev-vdW-DF2": 10.2, "RPBE": null}, "spread_in_decades": 3.8}, {"celsius": 300, "log10_per_second": {"r²SCAN+rVV10": 7.6, "HSE06-D3(BJ)": 9.5, "rev-vdW-DF2": 10.7, "RPBE": null}, "spread_in_decades": 3.1}, {"celsius": 400, "log10_per_second": {"r²SCAN+rVV10": 8.4, "HSE06-D3(BJ)": 10.0, "rev-vdW-DF2": 11.1, "RPBE": null}, "spread_in_decades": 2.7}]}]}, "notes": ["Where two minima follow each other on the path, the saddle between them wasn't located. They can differ in conformation or in bonding.", "CCSD(T) on a cluster gave no energy for the arriving gas, the saddle and the adsorbed complex. A closed shell or a doublet on the cluster can't stand for the slab's spin.", "ωB97M-V on a cluster gave no energy for the arriving gas, the saddle and the adsorbed complex. A closed shell or a doublet on the cluster can't stand for the slab's spin."], "states": {"about": "All of these are r²SCAN+rVV10's, unless a key names another method. An atom's number is its place in the cell, and a bonded neighbour is any atom within about 1.3 times the sum of the covalent radii, which at a saddle can be a mere contact. Energies count from the surface before the step, with any arriving gas far away. An imaginary wavenumber is from DFT's curvature along a direction that the optimiser's model gave, so its size is a lower limit. Stiff vibrations are the harmonic ones above 1300 cm⁻¹, of the atoms around the reacting bonds alone. Atoms' moments are Hirshfeld's. A slab's gap and edges are those of the whole thin slab at its k-points, surface states and underside included, so they aren't the material's own. Where a molecule has no bound empty level, its LUMO is a state of its box. The dipole is the whole cell's, and is positive where its positive end is on top.", "in_order": [{"state": "the surface before the step", "is": "a minimum", "lengths_Å": {"C133–H138": 1.1}, "stiff_vibrations_per_cm": [1450, 1468, 1509, 2920, 2990, 3056], "bonded_neighbours_Å": {"C133": "H137 1.09, H138 1.10, H139 1.10, N132 1.45", "H138": "C133 1.10"}, "bader_charges_e": {"C133": 0.41, "H138": 0.0}, "gap_eV": {"r²SCAN+rVV10": 3.51, "HSE06-D3(BJ)": 4.59}, "band_edges_from_the_vacuum_eV": {"r²SCAN+rVV10": {"highest_filled": -5.1, "lowest_empty": -1.59}, "HSE06-D3(BJ)": {"highest_filled": -5.77, "lowest_empty": -1.18}}, "dipole_e_Å": 0.83}, {"state": "the arriving gas", "is": "a molecule of O₃", "bonded_neighbours_Å": {"O140": "O141 1.27", "O142": "O141 1.27"}, "bader_charges_e": {"O140": -0.1, "O142": -0.1}, "moments_muB": {"molecule": 0.0, "O140": 0.34, "O142": -0.34}, "homo_lumo_gap_eV": {"r²SCAN+rVV10": 2.37, "HSE06-D3(BJ)": 4.42}}, {"state": "the adsorbed complex", "is": "a minimum off the path, the lowest that was found with the gas whole, which may lie at another site", "energy_eV": -1.39, "lengths_Å": {"O140–Sn112": 2.26, "O142–Sn112": 2.29}, "stiff_vibrations_per_cm": [1398, 1460, 1481, 2980, 3033, 3166], "bonded_neighbours_Å": {"Sn112": "O98 1.98, O140 2.26, O142 2.29, N123 2.07, N114 2.07, N132 2.27", "O140": "O141 1.35, Sn112 2.26", "O142": "O141 1.34, Sn112 2.29"}, "bader_charges_e": {"Sn112": 2.37, "O140": -0.43, "O142": -0.38, "sum over the atoms from the gas": -0.72}, "moments_muB": {"cell": 0.0, "N132": 0.65, "O141": -0.36, "O140": -0.25, "O142": -0.22}, "gap_eV": {"r²SCAN+rVV10": 0.86, "HSE06-D3(BJ)": 2.02}, "dipole_e_Å": 0.74, "other_bonds_since_the_reactants": "Sn112–O140 and Sn112–O142 formed"}, {"state": "the path's start", "is": "a minimum", "energy_eV": -0.76, "lengths_Å": {"C133–O140": 2.84, "H138–O142": 2.96, "C133–H138": 1.14}}, {"state": "intermediate 1", "is": "a minimum", "energy_eV": -0.71, "lengths_Å": {"C133–O140": 3.69, "H138–O142": 1.86, "C133–H138": 1.13}}, {"state": "the saddle", "is": "a saddle", "energy_eV": -0.63, "lengths_Å": {"C133–O140": 3.56, "H138–O142": 1.34, "C133–H138": 1.28}, "angles_deg": {"H138–C133–O140": 40, "C133–H138–O142": 170}, "imaginary_wavenumber_per_cm": 633, "stiff_vibrations_per_cm": [1304, 1328, 1458, 1502, 2995, 3124], "bonded_neighbours_Å": {"C133": "H137 1.09, H139 1.10, H138 1.28, N132 1.37", "H138": "C133 1.28", "O140": "O141 1.30", "O142": "O141 1.38"}, "bader_charges_e": {"C133": 0.38, "H138": 0.32, "O140": -0.32, "O142": -0.42, "sum over the atoms from the gas": -0.67}, "moments_muB": {"cell": 0.0, "O140": 0.36, "N132": -0.33, "O141": 0.29, "C133": -0.13}, "gap_eV": {"r²SCAN+rVV10": 1.48, "HSE06-D3(BJ)": 2.49}, "dipole_e_Å": 0.85}, {"state": "intermediate 2", "is": "a minimum", "energy_eV": -2.62, "lengths_Å": {"C133–O140": 1.46, "H138–O142": 0.98, "C133–H138": 3.93}, "stiff_vibrations_per_cm": [1388, 1455, 1499, 2982, 3036, 3432], "bonded_neighbours_Å": {"C133": "H137 1.10, H139 1.10, N132 1.41, O140 1.46", "H138": "O142 0.98", "O140": "O141 1.46, C133 1.46", "O142": "H138 0.98, O141 1.42"}, "bader_charges_e": {"C133": 0.87, "H138": 0.63, "O140": -0.54, "O142": -0.6, "sum over the atoms from the gas": -1.22}, "gap_eV": {"r²SCAN+rVV10": 3.83, "HSE06-D3(BJ)": 4.91}, "dipole_e_Å": 0.87}, {"state": "the path's end", "is": "a minimum", "energy_eV": -2.5, "lengths_Å": {"C133–O140": 1.49, "H138–O142": 0.98, "C133–H138": 3.68}, "stiff_vibrations_per_cm": [1363, 1465, 1478, 3006, 3072, 3498], "bonded_neighbours_Å": {"C133": "H137 1.09, H139 1.09, N132 1.41, O140 1.49", "H138": "O142 0.98", "O140": "O141 1.42, C133 1.49", "O142": "H138 0.98, O141 1.44"}, "bader_charges_e": {"C133": 0.82, "H138": 0.6, "O140": -0.5, "O142": -0.61, "sum over the atoms from the gas": -1.19}, "gap_eV": {"r²SCAN+rVV10": 3.87, "HSE06-D3(BJ)": 4.97}, "dipole_e_Å": 0.92}]}, "structures": {"about": "Positions in Å of the reacting groups and the atoms that hold them, with the vacuum along +z. The slab is periodic in its plane, so two bonded atoms may be printed a cell apart. The minima and saddles are r²SCAN+rVV10's.", "the path's start": "N132 0.01 10.78 16.46; C133 0.01 9.98 17.64; H137 0.92 10.13 18.23; H138 -0.05 8.88 17.37; H139 -0.87 10.17 18.25; O140 -0.52 7.30 16.87; O141 -1.71 7.38 16.38; O142 -1.78 7.91 15.18", "the saddle": "N132 -0.11 10.98 16.16; C133 -0.55 9.91 16.89; H137 0.23 9.38 17.43; H138 -1.06 9.02 16.14; H139 -1.44 10.11 17.50; O140 -0.74 6.37 16.58; O141 -1.86 7.03 16.43; O142 -1.75 8.05 15.51", "the path's end": "N132 -0.10 10.78 16.50; C133 -0.22 9.47 17.00; H137 0.54 9.26 17.76; H138 -1.77 7.67 14.19; H139 -1.22 9.27 17.39; O140 0.00 8.46 15.94; O141 -1.02 7.47 15.94; O142 -2.08 7.93 15.08"}, "notes_on_the_results": {"doubts": ["The path's start lies 0.63 eV above the adsorbed complex. No path up to it was converged, so a higher saddle may lie there. Or a much easier way may start from that complex.", "In the adsorbed complex the surface's own atoms have moments of 0.9 μB in all, where they had almost none. So an electron has already passed, or a bond has opened, and any value that counts from that state isn't from the unreacted gas.", "Another proposed path, which might be lower, came to nothing in DFT. A fragment took another site first."]}, "run_times": ["search for the lowest product with the learned potential PET-MAD and D3(BJ), 2 runs (142 to 149 atoms): 849 to 1,039 s each on 16 vCPUs (AMD EPYC).", "first guesses at the step's saddles with the learned potential PET-MAD and D3(BJ), 2 runs (142 to 149 atoms): 460 to 558 s each on 16 vCPUs (AMD EPYC).", "relaxations with a learned potential, and not DFT, 3 runs (139 to 142 atoms): 41 to 64 s each on one shared H100.", "checks of the proposed structures with the learned potential PET-MAD and D3(BJ), 3 runs (142 to 149 atoms): 27 to 440 s each on 8 vCPUs (AMD EPYC, Intel Xeon).", "r²SCAN+rVV10 relaxation in our DFT code, with the learned potential PET-MAD choosing the steps, 15 runs (112 to 142 atoms): 32 to 837 s each on 16 vCPUs (AMD EPYC, AMD EPYC 9755, Intel Xeon).", "r²SCAN+rVV10 single point in our DFT code, with a search for lower electronic states, 20 runs (112 to 142 atoms): 43 to 528 s each on 16 vCPUs (AMD EPYC, Intel Xeon).", "r²SCAN+rVV10 relaxation of a molecule in our DFT code, with the learned potential PET-MAD choosing the steps (37 atoms): 37 s on 16 vCPUs (AMD EPYC).", "r²SCAN+rVV10 single point of a molecule in our DFT code, with a search for lower electronic states (37 atoms): 30 s on 16 vCPUs (AMD EPYC).", "search for the step's paths with the learned potential PET-MAD and D3(BJ) (142 atoms): 30,059 s on 16 vCPUs (AMD EPYC).", "searches for saddles and their ends with a learned potential, and not DFT, 3 runs (142 atoms): 44 to 423 s each on one shared H100.", "turning groups about their bonds, with no energies: 3 s on 4 vCPUs (AMD EPYC).", "r²SCAN+rVV10 relaxation of a molecule in our DFT code, with the learned potential PET-MAD choosing the steps, 2 runs (3 atoms): 18 to 55 s each on 8 vCPUs (AMD EPYC).", "r²SCAN+rVV10 single point of a molecule in our DFT code, with a search for lower electronic states, 2 runs (3 atoms): 31 to 55 s each on 8 vCPUs (AMD EPYC).", "r²SCAN+rVV10 search for saddles and their ends in our DFT code, with the learned potential PET-MAD choosing the steps (142 atoms): 10,686 s on 16 vCPUs (AMD EPYC).", "rev-vdW-DF2 single point in our DFT code, with a search for lower electronic states, 2 runs (139 to 142 atoms): 67 to 69 s each on 16 vCPUs (AMD EPYC, Intel Xeon).", "RPBE single point in our DFT code, with a search for lower electronic states, 2 runs (139 to 142 atoms): 34 to 37 s each on 16 vCPUs (AMD EPYC).", "HSE06-D3(BJ) single point in our DFT code, with a search for lower electronic states (142 atoms): 15 s on one H100.", "ωB97M-V single point in our DFT code, with a search for lower electronic states (142 atoms): 33 s on one H100.", "rev-vdW-DF2 single point of a molecule in our DFT code, with a search for lower electronic states (3 atoms): 19 s on 8 vCPUs (AMD EPYC).", "RPBE single point of a molecule in our DFT code, with a search for lower electronic states (3 atoms): 10 s on 8 vCPUs (AMD EPYC).", "HSE06-D3(BJ) single point of a molecule in our DFT code, with a search for lower electronic states (3 atoms): 12 s on 8 vCPUs (AMD EPYC).", "HSE06-D3(BJ) single point in our DFT code, with a search for lower electronic states (139 atoms): 224 s on 16 vCPUs (AMD EPYC).", "rev-vdW-DF2 single points on 4 structures in our DFT code, with a search for lower electronic states (142 atoms): 576 s on 16 vCPUs (Intel Xeon).", "RPBE single points on 4 structures in our DFT code, with a search for lower electronic states (142 atoms): 503 s on 16 vCPUs (Intel Xeon).", "HSE06-D3(BJ) single points on 4 structures in our DFT code, with a search for lower electronic states (142 atoms): 58 s on one H100.", "r²SCAN+rVV10 force constants by finite differences in our DFT code, 5 runs (139 to 142 atoms): 280 to 2,187 s each on 16 vCPUs (AMD EPYC, Intel Xeon).", "r²SCAN+rVV10 force constants by finite differences in our DFT code (3 atoms): 103 s on 8 vCPUs (AMD EPYC).", "single points of a molecule or a capped cluster in HSE06-D3(BJ), ωB97M-V, r²SCAN+rVV10, in a triple-zeta basis, in our DFT code, 3 runs (15 to 18 atoms): 16 to 21 s each on 8 vCPUs (AMD EPYC).", "CCSD(T) of a molecule or a capped cluster in a triple-zeta basis, with MP2 in a quadruple-zeta one, in our DFT code, 3 runs (15 to 18 atoms): 74 to 188 s each on 16 vCPUs (AMD EPYC, AMD EPYC 9755, Intel Xeon Platinum 8259CL)."]}